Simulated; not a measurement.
{"formula": "CaLa2Rh9", "space_group": "R-3m", "property": "orbital make-up of the electronic states", "method": {"name": "r²SCAN, with Löwdin's projections of the states", "program": "our DFT code", "known_error": "In our tests on 61 crystals, our DFT code and VASP agreed within 0.05 eV on a centre and 1 point on a share nine times in ten, but another choice of orbitals often changes a share by 10 to 60% of itself, and typically moves a centre by 0.1 eV, or by 0.3 for an early metal's d and 0.7 for a metal's p."}, "notes": ["Our DFT code projects the states on free atoms' orbitals, made orthogonal by Löwdin's method, and our own script averages over energy, so counts and shares are approximate.", "A shell's centre is the mean energy of the middle 80% of its filled states, over all its element's atoms, and its marks are the means around their 10% and 90% points. Its count includes its share of the bonds, so a formally empty shell has one too.", "Energies are from the Fermi level, and states are counted down to −12 eV, or −17 for La 5d. A shell may have gaps between its marks, so its centre is a mean and needn't be a level. Weight in a distant band can pull a mark far out, and the centre too.", "Densities of states are of both spins, and are converged to about 5%, except beside narrow peaks and in dips. Those at the Fermi level are averaged over about 0.1 eV, so beside a steep edge they take in its tail.", "The rest of the states lies in shells that aren't named, such as most elements' outer s, or in no orbital, as between the atoms. Most metals' empty p shells aren't projected on, so their neighbours' counts and shares take in part of that weight.", "The empty d shell of Ca is projected on for the shares, and not for the counts.", "The d shells of Ca and La are wide enough to take in part of the neighbours' states, so their weight in the filled states and at the Fermi level can be too high.", "The f shell of La is empty in the free atom, so its count is mixed in from other states, and its weight in the filled states and at the Fermi level depends much on the projection."], "structure": {"cell": {"a": 5.295, "c": 26.469}, "sites": [["Ca", "3a", 0, 0, 0], ["La", "6c", 0, 0, 0.137], ["Rh", "3b", 0, 0, 0.5], ["Rh", "6c", 0, 0, 0.3321], ["Rh", "18h", 0.1653, 0.8347, 0.4134]], "relaxed_in": "r²SCAN", "starting_structure": "a calculated one from the Alexandria database"}, "values": {"filled_shells": {"La 5d": {"electrons_per_atom": 2.2, "centre_eV": -2.4, "lower_mark_eV": -4.4, "upper_mark_eV": -0.7}, "La 4f": {"electrons_per_atom": 0.2, "centre_eV": -1.66, "lower_mark_eV": -3.6, "upper_mark_eV": -0.5}, "Rh 4d": {"electrons_per_atom": 8.3, "centre_eV": -2.43, "lower_mark_eV": -4.4, "upper_mark_eV": -0.6}}, "states_at_the_fermi_level_per_eV_per_atom": 1.01, "mean_states_per_eV_per_atom_in_ranges_from_the_fermi_level": {"−1.5 to 0 eV": 1.51, "−0.3 to 0 eV": 1.05, "0 to 0.3 eV": 0.86, "0 to 1.5 eV": 0.66}, "shares_at_the_fermi_level_percent": {"Rh 4d": 85, "La 5d": 4, "Ca 3d": 2, "La 4f": 1, "the rest": 8}, "states_at_the_fermi_level_per_eV_per_atom_of_its_element": {"Ca 3d": 0.21, "La 5d": 0.23, "La 4f": 0.044, "Rh 4d": 1.15}}, "ground_state": {"method": "r²SCAN", "program": "our DFT code", "energy_above_hull_meV_per_atom": 28, "magnetic_order": "none"}, "notes_on_the_results": {"notes": ["Within 1.5 eV of the Fermi level the density of states, per eV and atom and averaged over about 0.1 eV, is highest (1.80) at −0.80 eV. Within 1.5 eV of the Fermi level it is lowest (0.44) at +1.30 eV."]}, "run_times": {"this_property": ["Our DFT code, r²SCAN single point with density of states, 2 runs (12 atoms, 8×8×8 k-mesh, 15×15×15 k-mesh for the density of states): 50 to 59 s each on 16 vCPUs (AMD EPYC).", "Of these, the runs added for the analysis of the shells (methods run: r²SCAN) used 13 vCPU-minutes.", "Of these, the runs added for the analysis of the Fermi level (methods run: r²SCAN) used 16 vCPU-minutes.", "A calculation may also rest on runs that weren't added for it."]}}